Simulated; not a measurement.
{"formula": "SrSn2O3", "space_group": "Pcca", "property": "electronic permittivity and Born charges", "method": {"name": "HSE06 perturbation theory, with the ions held, on the structure from r²SCAN+rVV10", "program": "dft", "known_error": "In our tests of HSE06 on 19 crystals without moments, the electronic permittivity was typically 2% from the measured one, and at worst 35% too low."}, "notes": ["Those differ slightly, which adds to the error of any difference between the runs, and can by itself fail a check.", "The indices and the reflectance, at normal incidence, hold well below the gap and above the vibrations, and the polarisability is by Clausius and Mossotti's relation. A single permittivity is a mean over directions, and the single index and the reflectance follow from the mean electronic permittivity. The principal indices are listed lowest first, and the birefringence is their spread.", "Tensors have x along a and y in the plane of a and b, and a Born tensor is that of the atom at its site's listed position, with a row for each direction of the field. An element's sites are numbered in the structure's order.", "The structure's stability wasn't tested in HSE06.", "The values leave out spin–orbit coupling.", "The remaining notes are on the crystal's structure and ground state.", "The gap in r²SCAN+rVV10 is typically 20 to 30% too narrow, by our tests."], "caution": "Some of these results are doubtful; see the notes after them.", "values": {"electronic_permittivity": 3.8, "refractive_index": 1.95, "principal_refractive_indices": [1.863, 1.943, 2.039], "birefringence": 0.176, "reflectance_below_the_gap": 0.104, "electronic_polarisability_Å3_per_formula_unit": 15.5, "electronic_permittivity_tensor": [[4.16, 0, 0], [0, 3.47, 0], [0, 0, 3.77]], "born_charges_e": [{"site": "Sr", "mean": 2.5, "tensor": [[2.39, -0.01, 0], [-0.26, 2.93, 0], [0, 0, 2.18]]}, {"site": "Sn", "mean": 2.16, "tensor": [[2.46, 0.16, 0.13], [0.07, 1.79, -0.03], [0.46, 0.11, 2.22]]}, {"site": "O1", "mean": -2.3, "tensor": [[-1.42, 0, -0.65], [0, -2.21, 0], [-0.86, 0, -3.27]]}, {"site": "O2", "mean": -2.26, "tensor": [[-2.95, -0.48, 0.78], [-0.27, -2.15, -0.21], [0.69, -0.32, -1.68]]}]}, "structure": {"cell": {"a": 5.686, "b": 9.64, "c": 9.831}, "sites": [["Sr", "4d", 0.25, 0, 0.1241], ["Sn", "8f", 0.1326, 0.2878, 0.4097], ["O", "4c", 0, 0.164, 0.25], ["O", "8f", 0.0722, 0.1637, 0.9511]], "relaxed_in": "r²SCAN+rVV10", "starting_structure": "a calculated one from the Open Quantum Materials Database"}, "ground_state": {"method": "r²SCAN+rVV10", "program": "dft", "energy_above_hull_meV_per_atom": 139, "magnetic_order": "none"}, "notes_on_the_results": {"notes": ["The field's k-mesh was a little too coarse. So HSE06's response is corrected by two thirds of the change that r²SCAN shows from that mesh to a converged one, since HSE06's electronic permittivity changed by about that share in our tests. Uncorrected, the mean electronic permittivity is 3.79.", "Light that passes straight through the layers has indices of 1.943 and 2.039, which differ by 0.096."]}, "run_times": {"this_property": ["HSE06 single point (24 atoms, 12 k-points): 29 s on 16 vCPUs (AMD EPYC).", "HSE06 DFPT permittivity and Born charges with their ground state (24 atoms, 12 k-points): 16 min on 32 vCPUs (AMD EPYC).", "r²SCAN DFPT permittivity and Born charges with their ground state (24 atoms, 12 k-points): 2.1 min on 16 vCPUs (AMD EPYC).", "r²SCAN DFPT permittivity and Born charges with their ground state (24 atoms, 45 k-points, further k-points of its own for the field's response): 31 s on 16 vCPUs (AMD EPYC).", "Together these used 9.6 vCPU-hours."]}}